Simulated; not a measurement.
{"material": "Ru on InAlP₂(110)", "family": "semiconductors under one contact", "design": {"semiconductor": "InAlP2", "face": "(110)", "contact": "Ru"}, "name": "Ru on InAlP₂(110)", "semiconductor": "InAlP2", "semiconductor_face": "(110)", "contact": "Ru", "contact_structure": "hcp", "contact_space_group": "P6_3/mmc", "spin": "none, so any magnetic order is left out", "terminating_element": null, "segregated_element": null, "method": "Periodic cells of alternating semiconductor and contact, each with two interfaces and its own orientation of the contact, which takes the strain. The learned potential PET-MAD chose each cell's endings and arrangement. Our DFT code then relaxed all but the semiconductor's middle in r²SCAN (PAW, 480 eV). A barrier joins r²SCAN's Fermi level to the bulk's HSE06 band edges through the electrostatic potential in that middle, with spin–orbit coupling in the valence edge. It and the interface energy are means of the cell's two interfaces. The interface energy is against the bulk semiconductor and the strained contact, whose strain energy is the learned potential's, at the chemical potentials given, which are in the middle of any range that is left free, and against the pure element for any added atoms. That with no reservoir has each cell at the potentials that favour it least, of those that the two crystals allow with the difference between the two mixed elements held as given. A relaxation has settled once its forces are under 0.12 eV/Å and the next step promises under 0.03 eV, or once they are under 0.35 eV/Å and two steps have gained under 0.03 eV.", "check_against_measurements": {"summary": "The calculated electron barriers were compared with 84 published values, for cleanly laid metals and a few silicides on 16 semiconductors, and their difference between two semiconductors under one contact was 0.42 eV off (root mean square), or 0.38 eV without two partly finished cases. Diamond, SiC, GaN and ZnO were then set aside, as their barriers had been 0.6 to 1.2 eV off in separate checks of changing the contact, and on the other eleven it was 0.30 eV off, against 0.58 eV for predicting none, with barriers that were 0.16 eV too low on average, and nearly 0.4 eV on ZnS, ZnTe and CdTe. The difference between two contacts on one III–V crystal was worse than predicting none, and so was that between two nitrides or other such compounds on Si or Ge. On Ge, counting a later comparison, six of the seven contacts that were calculated under 0.35 eV measure 0.49 to 0.60. The ordered alloys, InAs, GaSb, AlSb, AlP, BP, BAs, BeTe, CdSe, the polar faces of CdS, compound contacts on any of these but Si and Ge, hole barriers, interface energies and the effect of changing the face are unchecked.", "properties": {"electron barrier": {"bar": "missed, with an error in a change of 0.42 eV, against a bar of 0.40 and 1.50 for predicting no change, once two partly finished cases are counted", "least_change_taken_as_resolved": "0.45 eV"}}, "failed": {"a barrier's change between two contacts on one III–V crystal": "an error in a change of 0.22 eV, against a bar of 0.40 and 0.17 for predicting no change", "a barrier's change between two nitrides or other such compounds on Si or Ge": "an error in a change of 0.36 eV, against a bar of 0.40 and 0.26 for predicting no change"}}, "notes": ["every interface is clean and at 0 K; the search lets the outer 3 to 4 Å of each crystal mix, which for a reactive metal can take up most or all of the contact, as that may be only 11 Å thick", "the search is short and can miss the lowest arrangement, and the barriers have no image lowering or band bending", "the k-mesh is shifted to leave out the zone's centre, so states at a band's very edge aren't sampled; a negative barrier means that the Fermi level lies in the band, and its size is rough", "VASP supplied the band edges' small steps from the k-mesh to the true extrema, and the spin–orbit shift", "the two mixed elements' chemical potentials differ as the energies of formation of InP and AlP do, or as nearly as the contact allows", "InAlP₂ is an ordered crystal, which stands for the alloy with equal parts"], "caution": "Some of these results are doubtful; see the notes after them.", "electron_barrier_eV": 0.92, "hole_barrier_eV": 1.31, "hse06_band_gap_eV": 2.23, "interface_energy_J_per_m2": 1.02, "interface_energy_with_no_reservoir_J_per_m2": 1.2, "values_are": "means over the cells", "cells_without_a_result": 0, "barrier_standard_error_eV": 0.1, "barrier_standard_error_is": "from the difference between a cell's two interfaces", "chemical_potentials_against_the_elements_eV": {"In": -0.36, "Al": -1.1, "P": -0.36, "Ru": 0.0}, "cells": [{"contact_face": "(0001)", "contact_strains_percent": [-1.1, -2.8], "area_angstrom2": 91.3, "formula": "Al28In28P58Ru121", "electron_barrier_eV": 0.73, "hole_barrier_eV": 1.5, "interface_energy_J_per_m2": 1.21, "rough_electron_barriers_at_the_semiconductors_upper_and_lower_faces_from_the_field_in_its_middle_eV": [0.68, 0.79], "k_mesh": [4, 2, 1], "largest_force_eV_per_angstrom": 0.109, "relaxation_settled": true, "thickest_mixed_layer_angstrom": 0.6, "contact_atoms": 121, "contact_atoms_over_3.6_angstrom_from_the_semiconductors": 90, "structure_from_the_learned_potential": {"lattice_angstrom": [[-8.024, 0.0, 0.0], [-4.012, -11.384, 0.0], [2.152, -3.901, 45.57]], "species": ["Ru", "Ru", "Ru", "Ru", "Ru", "Ru", "Ru", "Ru", "Ru", "Ru", "Ru", "Ru", "Ru", "Ru", "Ru", "Ru", "Ru", "Ru", "Ru", "Ru", "Ru", "Ru", "Ru", "Ru", "Ru", "Ru", "Ru", "Ru", "Ru", "Ru", "P", "P", "P", "P", "P", "Al", "Al", "Al", "Al", "In", "In", "In", "P", "In", "P", "P", "P", "P", "P", "P", "Al", "Al", "P", "Al", "Al", "In", "In", "In", "In", "P", "P", "P", "P", "Al", "P", "Al", "P", "Al", "P", "Al", "P", "In", "In", "In", "In", "P", "P", "P", "P", "Al", "P", "Al", "P", "Al", "P", "Al", "P", "In", "In", "In", "In", "P", "P", "P", "P", "Al", "P", "Al", "P", "Al", "P", "Al", "P", "In", "In", "In", "In", "P", "P", "P", "P", "Al", "P", "Al", "P", "Al", "P", "Al", "P", "P", "P", "In", "In", "P", "P", "In", "In", "Al", "P", "P", "Al", "P", "Al", "P", "Al", "In", "Ru", "In", "In", "In", "P", "P", "P", "P", "P", "Ru", "Ru", "Ru", "Ru", "Ru", "Ru", "Ru", "Ru", "Ru", "Ru", "Ru", "Ru", "Ru", "Ru", "Ru", "Ru", "Ru", "Ru", "Ru", "Ru", "Ru", "Ru", "Ru", "Ru", "Ru", "Ru", "Ru", "Ru", "Ru", "Ru", "Ru", "Ru", "Ru", "Ru", "Ru", "Ru", "Ru", "Ru", "Ru", "Ru", "Ru", "Ru", "Ru", "Ru", "Ru", "Ru", "Ru", "Ru", "Ru", "Ru", "Ru", "Ru", "Ru", "Ru", "Ru", "Ru", "Ru", "Ru", "Ru", "Ru", "Ru", "Ru", "Ru", "Ru", "Ru", "Ru", "Ru", "Ru", "Ru", "Ru", "Ru", "Ru", "Ru", "Ru", "Ru", "Ru", "Ru", "Ru", "Ru", "Ru", "Ru", "Ru", "Ru", "Ru", "Ru", "Ru", "Ru", "Ru", "Ru", "Ru"], "cartesian_positions_angstrom": [[-10.022, -7.262, -18.406], [-1.998, -2.693, -18.373], [-4.679, -7.278, -18.364], [-7.341, -7.278, -18.364], [-8.684, -4.983, -18.34], [-3.336, -4.984, -18.34], [-11.36, -9.532, -18.32], [-8.684, -9.532, -18.32], [-3.318, -0.43, -18.299], [-0.677, -0.43, -18.299], [-4.671, -2.72, -18.312], [-7.349, -2.72, -18.314], [-6.01, -0.453, -18.312], [-6.01, -4.992, -18.281], [-6.01, -9.556, -18.246], [-8.705, -6.534, -16.252], [-3.31, -6.535, -16.251], [-6.006, -1.984, -16.229], [-11.318, -11.05, -16.208], [-10.017, -8.78, -16.22], [-8.722, -11.049, -16.207], [-6.008, -6.545, -16.222], [-3.38, -1.968, -16.176], [-8.633, -1.969, -16.175], [-1.994, -4.259, -16.19], [-7.325, -4.242, -16.178], [-4.688, -4.243, -16.178], [-4.65, -8.76, -16.151], [-7.362, -8.759, -16.153], [-6.007, -11.096, -15.881], [-1.995, -2.723, -14.511], [-10.022, -5.773, -14.454], [-6.006, -9.407, -14.385], [-10.02, -10.275, -14.378], [-6.005, -4.191, -14.216], [-3.696, -0.465, -14.131], [-0.294, -0.466, -14.129], [-7.483, -6.204, -14.118], [-4.534, -6.21, -14.118], [-10.02, -8.639, -12.297], [-6.006, -2.744, -12.126], [-1.996, -2.8, -11.964], [-4.041, -7.112, -11.98], [-6.008, -8.691, -11.928], [-7.972, -7.11, -11.981], [-8.03, -1.223, -11.916], [-3.982, -1.222, -11.918], [-6.009, -4.382, -10.131], [-10.022, -10.023, -10.088], [-1.998, -4.461, -10.086], [-4.032, -5.721, -10.055], [-7.988, -5.72, -10.056], [-6.01, -10.166, -9.922], [-4.052, 0.032, -9.933], [-7.969, 0.033, -9.933], [-6.014, -2.895, -8.046], [-2.002, -2.872, -8.047], [-10.025, -8.521, -8.033], [-6.014, -8.508, -7.992], [-8.019, -6.967, -8.03], [-4.007, -6.968, -8.029], [-4.022, -1.331, -8.003], [-8.004, -1.331, -8.003], [-8.024, -5.692, -6.018], [-10.03, -10.09, -6.018], [-4.012, -5.692, -6.018], [-6.018, -10.09, -6.018], [-4.012, 0.0, -6.018], [-6.018, -4.398, -6.018], [-8.024, 0.0, -6.018], [-2.006, -4.398, -6.018], [-10.03, -8.538, -4.012], [-6.018, -8.538, -4.012], [-6.018, -2.846, -4.012], [-2.006, -2.846, -4.012], [-8.024, -6.986, -4.012], [-4.012, -6.986, -4.012], [-4.012, -1.294, -4.012], [-8.024, -1.294, -4.012], [-8.024, -5.692, -2.006], [-10.03, -10.09, -2.006], [-4.012, -5.692, -2.006], [-6.018, -10.09, -2.006], [-4.012, 0.0, -2.006], [-6.018, -4.398, -2.006], [-8.024, 0.0, -2.006], [-2.006, -4.398, -2.006], [-10.03, -8.538, 0.0], [-6.018, -8.538, 0.0], [-6.018, -2.846, 0.0], [-2.006, -2.846, 0.0], [-8.024, -6.986, 0.0], [-4.012, -6.986, 0.0], [-4.012, -1.294, 0.0], [-8.024, -1.294, 0.0], [-8.024, -5.692, 2.006], [-10.03, -10.09, 2.006], [-4.012, -5.692, 2.006], [-6.018, -10.09, 2.006], [-4.012, 0.0, 2.006], [-6.018, -4.398, 2.006], [-8.024, 0.0, 2.006], [-2.006, -4.398, 2.006], [-10.03, -8.538, 4.012], [-6.018, -8.538, 4.012], [-6.018, -2.846, 4.012], [-2.006, -2.846, 4.012], [-8.024, -6.986, 4.012], [-4.012, -6.986, 4.012], [-4.012, -1.294, 4.012], [-8.024, -1.294, 4.012], [-8.024, -5.692, 6.018], [-10.03, -10.09, 6.018], [-4.012, -5.692, 6.018], [-6.018, -10.09, 6.018], [-4.012, 0.0, 6.018], [-6.018, -4.398, 6.018], [-8.024, 0.0, 6.018], [-2.006, -4.398, 6.018], [-8.033, -7.018, 7.989], [-8.022, -1.288, 8.038], [-2.016, -2.791, 7.95], [-6.013, -2.785, 7.953], [-4.03, -6.966, 8.098], [-4.002, -1.254, 8.096], [-10.049, -8.528, 8.002], [-6.022, -8.557, 8.037], [-8.088, -5.721, 9.956], [-9.943, -10.151, 9.946], [-2.002, -4.329, 9.933], [-7.97, 0.004, 10.049], [-6.098, -4.37, 9.985], [-4.051, -5.565, 10.077], [-5.963, -10.132, 10.016], [-3.935, -0.057, 10.214], [-5.235, -8.594, 11.952], [-6.696, -6.062, 11.996], [-1.665, -2.89, 12.004], [-6.188, -2.944, 12.032], [-10.372, -8.888, 12.057], [-7.901, -0.408, 12.458], [-4.199, -5.73, 12.463], [-3.9, -1.161, 12.47], [-8.9, -5.619, 12.551], [-7.734, -8.156, 12.61], [-2.538, -6.612, 13.896], [-7.884, -2.09, 14.038], [-10.556, -11.124, 14.277], [-5.192, -11.138, 14.304], [-3.872, -4.314, 14.305], [-5.176, -2.041, 14.313], [-5.226, -6.629, 14.355], [-7.882, -11.136, 14.353], [-2.573, -2.033, 14.335], [-7.84, -6.603, 14.378], [-3.866, -8.864, 14.37], [-6.542, -4.365, 14.395], [-9.22, -4.308, 14.395], [-6.511, -8.931, 14.426], [-9.183, -8.891, 14.419], [-6.56, -1.318, 16.379], [-1.168, -1.315, 16.388], [-3.832, -5.861, 16.4], [-3.859, -10.428, 16.402], [-5.203, -3.58, 16.431], [-10.542, -8.107, 16.454], [-3.873, -1.284, 16.451], [-7.868, -3.58, 16.461], [-2.532, -3.576, 16.472], [-9.233, -5.867, 16.477], [-9.216, -10.417, 16.482], [-5.183, -8.137, 16.495], [-6.541, -10.428, 16.504], [-6.521, -5.864, 16.509], [-7.871, -8.141, 16.53], [-7.876, -11.166, 18.639], [-10.553, -11.179, 18.608], [-5.207, -2.055, 18.597], [-5.191, -11.176, 18.609], [-7.873, -2.058, 18.601], [-6.533, -4.329, 18.635], [-2.52, -2.049, 18.602], [-9.207, -4.336, 18.617], [-7.877, -6.604, 18.633], [-3.865, -4.337, 18.613], [-2.53, -6.606, 18.622], [-9.222, -8.889, 18.632], [-5.18, -6.604, 18.626], [-3.848, -8.896, 18.616], [-6.526, -8.892, 18.644], [-3.861, -1.315, 20.767], [-6.536, -1.313, 20.764], [-5.195, -3.583, 20.77], [-1.183, -1.313, 20.765], [-7.872, -3.585, 20.774], [-6.531, -5.863, 20.781], [-2.523, -3.584, 20.764], [-9.21, -5.861, 20.784], [-7.872, -8.139, 20.778], [-3.857, -5.858, 20.781], [-10.548, -8.136, 20.776], [-9.215, -10.419, 20.774], [-5.19, -8.137, 20.771], [-3.859, -10.42, 20.764], [-6.528, -10.421, 20.778], [-7.871, -11.169, 22.918], [-10.548, -11.173, 22.922], [-5.199, -2.06, 22.931], [-5.193, -11.173, 22.923], [-7.87, -2.062, 22.927], [-6.534, -4.334, 22.932], [-2.519, -2.06, 22.929], [-9.208, -4.333, 22.931], [-7.871, -6.61, 22.933], [-3.858, -4.332, 22.934], [-2.521, -6.612, 22.934], [-9.21, -8.888, 22.924], [-5.196, -6.612, 22.932], [-3.858, -8.891, 22.926], [-6.531, -8.887, 22.924], [-3.858, -1.319, 25.074], [-6.543, -1.322, 25.09], [-5.199, -3.589, 25.093], [-1.174, -1.322, 25.09], [-7.87, -3.582, 25.096], [-6.526, -5.858, 25.092], [-2.517, -3.589, 25.092], [-9.213, -5.858, 25.093], [-7.87, -8.139, 25.079], [-3.858, -5.866, 25.078], [-10.549, -8.141, 25.076], [-9.215, -10.416, 25.065], [-5.19, -8.141, 25.076], [-3.858, -10.411, 25.069], [-6.525, -10.416, 25.064]]}, "structure_relaxed_in_r2scan": {"lattice_angstrom": [[-8.024, 0.0, 0.0], [-4.012, -11.384, 0.0], [2.154, -3.809, 45.557]], "species": ["Ru", "Ru", "Ru", "Ru", "Ru", "Ru", "Ru", "Ru", "Ru", "Ru", "Ru", "Ru", "Ru", "Ru", "Ru", "Ru", "Ru", "Ru", "Ru", "Ru", "Ru", "Ru", "Ru", "Ru", "Ru", "Ru", "Ru", "Ru", "Ru", "Ru", "P", "P", "P", "P", "P", "Al", "Al", "Al", "Al", "In", "In", "In", "P", "In", "P", "P", "P", "P", "P", "P", "Al", "Al", "P", "Al", "Al", "In", "In", "In", "In", "P", "P", "P", "P", "Al", "P", "Al", "P", "Al", "P", "Al", "P", "In", "In", "In", "In", "P", "P", "P", "P", "Al", "P", "Al", "P", "Al", "P", "Al", "P", "In", "In", "In", "In", "P", "P", "P", "P", "Al", "P", "Al", "P", "Al", "P", "Al", "P", "In", "In", "In", "In", "P", "P", "P", "P", "Al", "P", "Al", "P", "Al", "P", "Al", "P", "P", "P", "In", "In", "P", "P", "In", "In", "Al", "P", "P", "Al", "P", "Al", "P", "Al", "In", "Ru", "In", "In", "In", "P", "P", "P", "P", "P", "Ru", "Ru", "Ru", "Ru", "Ru", "Ru", "Ru", "Ru", "Ru", "Ru", "Ru", "Ru", "Ru", "Ru", "Ru", "Ru", "Ru", "Ru", "Ru", "Ru", "Ru", "Ru", "Ru", "Ru", "Ru", "Ru", "Ru", "Ru", "Ru", "Ru", "Ru", "Ru", "Ru", "Ru", "Ru", "Ru", "Ru", "Ru", "Ru", "Ru", "Ru", "Ru", "Ru", "Ru", "Ru", "Ru", "Ru", "Ru", "Ru", "Ru", "Ru", "Ru", "Ru", "Ru", "Ru", "Ru", "Ru", "Ru", "Ru", "Ru", "Ru", "Ru", "Ru", "Ru", "Ru", "Ru", "Ru", "Ru", "Ru", "Ru", "Ru", "Ru", "Ru", "Ru", "Ru", "Ru", "Ru", "Ru", "Ru", "Ru", "Ru", "Ru", "Ru", "Ru", "Ru", "Ru", "Ru", "Ru", "Ru", "Ru"], "cartesian_positions_angstrom": [[-10.023, -7.337, -18.389], [-2.0, -2.767, -18.381], [-4.68, -7.355, -18.36], [-7.346, -7.355, -18.356], [-8.676, -5.06, -18.339], [-3.342, -5.065, -18.339], [-11.365, -9.606, -18.32], [-8.684, -9.608, -18.318], [-3.321, -0.511, -18.284], [-0.681, -0.509, -18.283], [-4.674, -2.787, -18.281], [-7.353, -2.787, -18.272], [-6.013, -0.538, -18.311], [-6.014, -5.068, -18.31], [-6.011, -9.63, -18.289], [-8.713, -6.601, -16.253], [-3.314, -6.604, -16.255], [-6.013, -2.071, -16.163], [-11.318, -11.118, -16.228], [-10.023, -8.856, -16.223], [-8.735, -11.121, -16.226], [-6.011, -6.624, -16.24], [-3.374, -2.039, -16.157], [-8.652, -2.039, -16.151], [-2.001, -4.344, -16.204], [-7.327, -4.325, -16.21], [-4.696, -4.329, -16.215], [-4.666, -8.84, -16.174], [-7.361, -8.839, -16.184], [-6.013, -11.145, -15.964], [-2.0, -2.85, -14.509], [-10.027, -5.876, -14.465], [-6.016, -9.475, -14.394], [-10.027, -10.314, -14.381], [-6.009, -4.055, -14.247], [-3.7, -0.545, -14.149], [-0.298, -0.54, -14.147], [-7.415, -6.193, -14.15], [-4.61, -6.19, -14.146], [-10.027, -8.622, -12.313], [-6.014, -2.705, -12.099], [-2.002, -2.821, -11.941], [-4.055, -7.101, -12.01], [-6.015, -8.684, -11.936], [-7.975, -7.1, -12.014], [-8.056, -1.22, -11.914], [-3.972, -1.22, -11.915], [-6.016, -4.381, -10.135], [-10.027, -10.011, -10.096], [-2.004, -4.472, -10.064], [-4.04, -5.732, -10.069], [-7.991, -5.732, -10.071], [-6.016, -10.144, -9.922], [-4.05, 0.047, -9.939], [-7.981, 0.047, -9.938], [-6.016, -2.894, -8.061], [-2.005, -2.869, -8.058], [-10.028, -8.521, -8.045], [-6.016, -8.503, -7.998], [-8.022, -6.967, -8.024], [-4.011, -6.967, -8.023], [-4.025, -1.326, -8.001], [-8.008, -1.326, -8.0], [-8.024, -5.692, -6.018], [-10.03, -10.09, -6.018], [-4.012, -5.692, -6.018], [-6.018, -10.09, -6.018], [-4.012, 0.0, -6.018], [-6.018, -4.398, -6.018], [-8.024, 0.0, -6.018], [-2.006, -4.398, -6.018], [-10.03, -8.538, -4.012], [-6.018, -8.538, -4.012], [-6.018, -2.846, -4.012], [-2.006, -2.846, -4.012], [-8.024, -6.986, -4.012], [-4.012, -6.986, -4.012], [-4.012, -1.294, -4.012], [-8.024, -1.294, -4.012], [-8.024, -5.692, -2.006], [-10.03, -10.09, -2.006], [-4.012, -5.692, -2.006], [-6.018, -10.09, -2.006], [-4.012, 0.0, -2.006], [-6.018, -4.398, -2.006], [-8.024, 0.0, -2.006], [-2.006, -4.398, -2.006], [-10.03, -8.538, 0.0], [-6.018, -8.538, 0.0], [-6.018, -2.846, 0.0], [-2.006, -2.846, 0.0], [-8.024, -6.986, 0.0], [-4.012, -6.986, 0.0], [-4.012, -1.294, 0.0], [-8.024, -1.294, 0.0], [-8.024, -5.692, 2.006], [-10.03, -10.09, 2.006], [-4.012, -5.692, 2.006], [-6.018, -10.09, 2.006], [-4.012, 0.0, 2.006], [-6.018, -4.398, 2.006], [-8.024, 0.0, 2.006], [-2.006, -4.398, 2.006], [-10.03, -8.538, 4.012], [-6.018, -8.538, 4.012], [-6.018, -2.846, 4.012], [-2.006, -2.846, 4.012], [-8.024, -6.986, 4.012], [-4.012, -6.986, 4.012], [-4.012, -1.294, 4.012], [-8.024, -1.294, 4.012], [-8.024, -5.692, 6.018], [-10.03, -10.09, 6.018], [-4.012, -5.692, 6.018], [-6.018, -10.09, 6.018], [-4.012, 0.0, 6.018], [-6.018, -4.398, 6.018], [-8.024, 0.0, 6.018], [-2.006, -4.398, 6.018], [-8.022, -7.026, 7.98], [-8.012, -1.299, 8.035], [-2.026, -2.772, 7.939], [-6.012, -2.815, 7.98], [-4.023, -6.962, 8.098], [-4.02, -1.255, 8.089], [-10.046, -8.528, 8.008], [-6.008, -8.566, 8.059], [-8.078, -5.712, 9.941], [-9.949, -10.161, 9.95], [-1.984, -4.323, 9.903], [-7.966, -0.004, 10.046], [-6.061, -4.388, 10.014], [-4.022, -5.575, 10.097], [-5.954, -10.15, 10.031], [-3.933, -0.061, 10.218], [-5.254, -8.594, 11.946], [-6.735, -6.042, 11.966], [-1.773, -2.991, 12.035], [-6.212, -2.987, 12.071], [-10.389, -8.966, 12.087], [-7.901, -0.443, 12.486], [-4.145, -5.73, 12.488], [-3.91, -1.098, 12.48], [-8.926, -5.652, 12.596], [-7.728, -8.15, 12.6], [-2.543, -6.592, 14.02], [-7.875, -2.05, 14.201], [-10.554, -11.117, 14.282], [-5.183, -11.135, 14.317], [-3.87, -4.302, 14.317], [-5.173, -2.025, 14.307], [-5.217, -6.592, 14.367], [-7.873, -11.116, 14.35], [-2.56, -2.017, 14.337], [-7.816, -6.595, 14.374], [-3.87, -8.847, 14.358], [-6.539, -4.339, 14.404], [-9.203, -4.284, 14.395], [-6.512, -8.91, 14.422], [-9.169, -8.867, 14.408], [-6.539, -1.278, 16.4], [-1.176, -1.274, 16.405], [-3.832, -5.831, 16.43], [-3.85, -10.384, 16.41], [-5.193, -3.55, 16.439], [-10.535, -8.077, 16.432], [-3.868, -1.251, 16.452], [-7.86, -3.561, 16.471], [-2.531, -3.551, 16.462], [-9.225, -5.836, 16.488], [-9.201, -10.384, 16.475], [-5.178, -8.106, 16.483], [-6.528, -10.395, 16.506], [-6.517, -5.828, 16.517], [-7.867, -8.11, 16.524], [-7.869, -11.148, 18.618], [-10.543, -11.151, 18.593], [-5.194, -2.038, 18.586], [-5.182, -11.151, 18.594], [-7.864, -2.033, 18.571], [-6.522, -4.307, 18.622], [-2.51, -2.035, 18.589], [-9.207, -4.31, 18.617], [-7.867, -6.581, 18.6], [-3.855, -4.312, 18.631], [-2.518, -6.586, 18.606], [-9.213, -8.871, 18.624], [-5.178, -6.588, 18.621], [-3.843, -8.87, 18.603], [-6.518, -8.873, 18.621], [-3.858, -1.28, 20.769], [-6.531, -1.281, 20.764], [-5.195, -3.553, 20.772], [-1.181, -1.281, 20.765], [-7.868, -3.554, 20.769], [-6.533, -5.831, 20.783], [-2.521, -3.552, 20.762], [-9.205, -5.831, 20.787], [-7.868, -8.104, 20.78], [-3.858, -5.829, 20.784], [-10.542, -8.106, 20.762], [-9.21, -10.387, 20.775], [-5.191, -8.106, 20.756], [-3.859, -10.388, 20.762], [-6.531, -10.387, 20.774], [-7.868, -11.151, 22.91], [-10.546, -11.151, 22.91], [-5.193, -2.041, 22.932], [-5.194, -11.15, 22.919], [-7.867, -2.042, 22.9], [-6.531, -4.318, 22.94], [-2.516, -2.041, 22.933], [-9.208, -4.317, 22.938], [-7.87, -6.592, 22.91], [-3.858, -4.318, 22.932], [-2.519, -6.591, 22.921], [-9.207, -8.871, 22.932], [-5.193, -6.59, 22.937], [-3.852, -8.871, 22.917], [-6.527, -8.872, 22.925], [-3.86, -1.285, 25.09], [-6.542, -1.292, 25.089], [-5.202, -3.561, 25.096], [-1.182, -1.292, 25.09], [-7.872, -3.558, 25.09], [-6.527, -5.831, 25.108], [-2.518, -3.562, 25.099], [-9.22, -5.828, 25.114], [-7.872, -8.111, 25.089], [-3.86, -5.841, 25.117], [-10.548, -8.111, 25.079], [-9.219, -10.389, 25.087], [-5.194, -8.109, 25.072], [-3.861, -10.385, 25.076], [-6.526, -10.387, 25.086]]}}, {"contact_face": "(0001)", "contact_strains_percent": [2.3, -3.8], "area_angstrom2": 68.5, "formula": "Al21In21P44Ru74", "electron_barrier_eV": 1.1, "hole_barrier_eV": 1.13, "interface_energy_J_per_m2": 1.17, "rough_electron_barriers_at_the_semiconductors_upper_and_lower_faces_from_the_field_in_its_middle_eV": [0.77, 1.44], "k_mesh": [4, 4, 1], "largest_force_eV_per_angstrom": 0.112, "relaxation_settled": true, "thickest_mixed_layer_angstrom": 0.0, "contact_atoms": 74, "contact_atoms_over_3.6_angstrom_from_the_semiconductors": 49, "structure_from_the_learned_potential": {"lattice_angstrom": [[4.012, 5.692, 0.0], [-8.024, 5.692, 0.0], [2.546, -1.06, 42.812]], "species": ["Ru", "Ru", "Ru", "Ru", "Ru", "Ru", "Ru", "Ru", "Ru", "Ru", "Ru", "Ru", "Ru", "Ru", "Ru", "Ru", "Ru", "Ru", "Ru", "In", "In", "In", "P", "P", "P", "P", "P", "P", "Al", "Al", "Al", "In", "In", "In", "P", "P", "P", "Al", "P", "Al", "P", "Al", "P", "In", "In", "In", "P", "P", "P", "Al", "P", "Al", "P", "Al", "P", "In", "In", "In", "P", "P", "P", "Al", "P", "Al", "P", "Al", "P", "In", "In", "In", "P", "P", "P", "Al", "P", "Al", "P", "Al", "P", "P", "P", "P", "In", "In", "In", "Al", "Al", "Al", "P", "P", "P", "P", "In", "P", "P", "In", "In", "Al", "Al", "Al", "P", "P", "P", "P", "P", "Ru", "Ru", "Ru", "Ru", "Ru", "Ru", "Ru", "Ru", "Ru", "Ru", "Ru", "Ru", "Ru", "Ru", "Ru", "Ru", "Ru", "Ru", "Ru", "Ru", "Ru", "Ru", "Ru", "Ru", "Ru", "Ru", "Ru", "Ru", "Ru", "Ru", "Ru", "Ru", "Ru", "Ru", "Ru", "Ru", "Ru", "Ru", "Ru", "Ru", "Ru", "Ru", "Ru", "Ru", "Ru", "Ru", "Ru", "Ru", "Ru", "Ru", "Ru", "Ru", "Ru", "Ru", "Ru"], "cartesian_positions_angstrom": [[-4.368, 7.62, -15.908], [-1.087, 1.431, -15.883], [-1.796, 6.639, -15.887], [0.381, 8.115, -15.856], [-6.513, 6.112, -15.85], [-2.145, 9.157, -15.847], [-1.4, 4.011, -15.829], [-4.725, 10.222, -15.83], [-4.016, 5.034, -15.81], [0.776, 5.598, -15.795], [1.156, 2.966, -15.794], [0.004, 0.343, -13.776], [-3.698, 8.949, -13.753], [-3.357, 6.478, -13.753], [-2.926, 3.767, -13.744], [-0.795, 5.482, -13.737], [-5.565, 4.861, -13.705], [-0.393, 2.83, -13.697], [1.805, 4.408, -13.514], [-5.888, 7.485, -12.726], [1.54, 7.002, -12.712], [-1.331, 8.004, -12.626], [-3.915, 4.949, -12.107], [-4.382, 10.273, -12.05], [0.066, 4.315, -11.964], [-6.043, 6.992, -10.122], [-1.888, 7.088, -10.123], [1.941, 6.919, -10.087], [-4.051, 11.384, -9.942], [-3.952, 5.864, -9.918], [-0.025, 5.601, -9.888], [-2.047, 2.802, -8.089], [-6.018, 8.51, -8.079], [-1.958, 8.552, -8.058], [-3.979, 4.435, -8.019], [-4.004, 10.054, -7.986], [-0.026, 4.314, -7.934], [-4.012, 5.692, -6.018], [-2.006, 6.986, -6.018], [-8.024, 5.692, -6.018], [-6.018, 6.986, -6.018], [0.0, 5.692, -6.018], [2.006, 6.986, -6.018], [-2.006, 8.538, -4.012], [2.006, 2.846, -4.012], [-2.006, 2.846, -4.012], [-4.012, 4.398, -4.012], [-4.012, 10.09, -4.012], [0.0, 4.398, -4.012], [-4.012, 5.692, -2.006], [-2.006, 6.986, -2.006], [-8.024, 5.692, -2.006], [-6.018, 6.986, -2.006], [0.0, 5.692, -2.006], [2.006, 6.986, -2.006], [-2.006, 8.538, 0.0], [2.006, 2.846, 0.0], [-2.006, 2.846, 0.0], [-4.012, 4.398, 0.0], [-4.012, 10.09, 0.0], [0.0, 4.398, 0.0], [-4.012, 5.692, 2.006], [-2.006, 6.986, 2.006], [-8.024, 5.692, 2.006], [-6.018, 6.986, 2.006], [0.0, 5.692, 2.006], [2.006, 6.986, 2.006], [-2.006, 8.538, 4.012], [2.006, 2.846, 4.012], [-2.006, 2.846, 4.012], [-4.012, 4.398, 4.012], [-4.012, 10.09, 4.012], [0.0, 4.398, 4.012], [-4.012, 5.692, 6.018], [-2.006, 6.986, 6.018], [-8.024, 5.692, 6.018], [-6.018, 6.986, 6.018], [0.0, 5.692, 6.018], [2.006, 6.986, 6.018], [-4.0, 4.391, 8.004], [-4.031, 10.048, 8.007], [-0.004, 4.415, 8.033], [-1.997, 2.854, 8.0], [-1.996, 8.527, 8.042], [-6.051, 8.519, 8.049], [-4.0, 5.738, 9.951], [-4.082, 11.321, 10.004], [0.03, 5.696, 10.044], [-6.064, 6.874, 10.001], [2.001, 6.992, 10.018], [-1.98, 6.998, 10.103], [0.189, 4.253, 11.906], [-1.973, 2.99, 11.865], [-3.989, 4.494, 11.918], [-4.194, 10.0, 11.947], [-2.018, 8.646, 12.049], [-5.995, 8.121, 12.183], [-4.719, 10.611, 14.204], [0.414, 4.594, 14.235], [-3.895, 4.972, 14.25], [-0.688, 6.719, 14.39], [0.63, 1.426, 14.4], [-2.126, 2.805, 14.382], [-4.448, 7.441, 14.482], [-2.029, 9.244, 14.57], [1.296, 6.813, 15.752], [-0.437, 2.802, 15.92], [-3.75, 9.026, 16.033], [-5.97, 7.446, 16.221], [-1.133, 7.94, 16.258], [-3.338, 6.382, 16.276], [1.794, 4.348, 16.29], [-2.949, 3.786, 16.294], [-5.537, 4.89, 16.35], [-0.844, 5.382, 16.362], [-0.046, 0.233, 16.36], [0.765, 5.551, 18.364], [-1.1, 1.424, 18.357], [0.418, 8.104, 18.387], [1.105, 2.962, 18.39], [-3.988, 5.018, 18.405], [-4.715, 10.171, 18.398], [-6.53, 6.079, 18.419], [-4.333, 7.618, 18.412], [-1.812, 6.588, 18.423], [-2.19, 9.169, 18.42], [-1.438, 3.956, 18.42], [-3.72, 9.012, 20.546], [-0.094, 0.22, 20.525], [1.391, 6.934, 20.525], [-1.164, 7.986, 20.535], [-5.905, 7.47, 20.538], [-0.435, 2.792, 20.529], [-2.997, 3.832, 20.538], [-5.551, 4.87, 20.555], [1.738, 4.354, 20.537], [-0.798, 5.384, 20.539], [-3.366, 6.424, 20.55], [-4.715, 10.199, 22.684], [-1.065, 1.403, 22.677], [0.392, 8.126, 22.675], [-2.168, 9.164, 22.702], [1.119, 2.954, 22.697], [-1.432, 3.983, 22.687], [-3.988, 5.023, 22.684], [-6.543, 6.064, 22.684], [0.758, 5.54, 22.683], [-1.795, 6.577, 22.678], [-4.352, 7.616, 22.687], [-3.734, 9.012, 24.856], [-0.084, 0.21, 24.831], [1.392, 6.948, 24.819], [-1.165, 7.976, 24.835], [-5.894, 7.461, 24.848], [-0.444, 2.79, 24.851], [-2.998, 3.836, 24.822], [-5.542, 4.871, 24.842], [1.758, 4.357, 24.836], [-0.806, 5.377, 24.819], [-3.365, 6.432, 24.822]]}, "structure_relaxed_in_r2scan": {"lattice_angstrom": [[4.012, 5.692, 0.0], [-8.024, 5.692, 0.0], [2.556, -1.068, 42.821]], "species": ["Ru", "Ru", "Ru", "Ru", "Ru", "Ru", "Ru", "Ru", "Ru", "Ru", "Ru", "Ru", "Ru", "Ru", "Ru", "Ru", "Ru", "Ru", "Ru", "In", "In", "In", "P", "P", "P", "P", "P", "P", "Al", "Al", "Al", "In", "In", "In", "P", "P", "P", "Al", "P", "Al", "P", "Al", "P", "In", "In", "In", "P", "P", "P", "Al", "P", "Al", "P", "Al", "P", "In", "In", "In", "P", "P", "P", "Al", "P", "Al", "P", "Al", "P", "In", "In", "In", "P", "P", "P", "Al", "P", "Al", "P", "Al", "P", "P", "P", "P", "In", "In", "In", "Al", "Al", "Al", "P", "P", "P", "P", "In", "P", "P", "In", "In", "Al", "Al", "Al", "P", "P", "P", "P", "P", "Ru", "Ru", "Ru", "Ru", "Ru", "Ru", "Ru", "Ru", "Ru", "Ru", "Ru", "Ru", "Ru", "Ru", "Ru", "Ru", "Ru", "Ru", "Ru", "Ru", "Ru", "Ru", "Ru", "Ru", "Ru", "Ru", "Ru", "Ru", "Ru", "Ru", "Ru", "Ru", "Ru", "Ru", "Ru", "Ru", "Ru", "Ru", "Ru", "Ru", "Ru", "Ru", "Ru", "Ru", "Ru", "Ru", "Ru", "Ru", "Ru", "Ru", "Ru", "Ru", "Ru", "Ru", "Ru"], "cartesian_positions_angstrom": [[-4.395, 7.629, -15.935], [-1.111, 1.438, -15.912], [-1.784, 6.648, -15.908], [0.365, 8.115, -15.892], [-6.513, 6.113, -15.897], [-2.164, 9.165, -15.895], [-1.416, 4.025, -15.86], [-4.713, 10.23, -15.849], [-4.008, 5.038, -15.844], [0.774, 5.599, -15.852], [1.163, 2.968, -15.855], [-0.007, 0.355, -13.822], [-3.684, 8.964, -13.776], [-3.373, 6.49, -13.802], [-2.934, 3.812, -13.783], [-0.775, 5.479, -13.788], [-5.561, 4.867, -13.757], [-0.38, 2.859, -13.746], [1.797, 4.413, -13.542], [-5.9, 7.472, -12.691], [1.554, 7.048, -12.703], [-1.359, 7.993, -12.574], [-3.917, 4.99, -12.115], [-4.38, 10.307, -12.072], [0.051, 4.32, -11.978], [-6.04, 6.988, -10.112], [-1.881, 7.077, -10.096], [1.938, 6.9, -10.082], [-4.045, 11.387, -9.928], [-3.951, 5.864, -9.904], [-0.022, 5.603, -9.864], [-2.051, 2.789, -8.091], [-6.014, 8.508, -8.075], [-1.955, 8.548, -8.046], [-3.977, 4.426, -8.015], [-4.001, 10.046, -7.982], [-0.028, 4.296, -7.93], [-4.012, 5.692, -6.018], [-2.006, 6.986, -6.018], [-8.024, 5.692, -6.018], [-6.018, 6.986, -6.018], [0.0, 5.692, -6.018], [2.006, 6.986, -6.018], [-2.006, 8.538, -4.012], [2.006, 2.846, -4.012], [-2.006, 2.846, -4.012], [-4.012, 4.398, -4.012], [-4.012, 10.09, -4.012], [0.0, 4.398, -4.012], [-4.012, 5.692, -2.006], [-2.006, 6.986, -2.006], [-8.024, 5.692, -2.006], [-6.018, 6.986, -2.006], [0.0, 5.692, -2.006], [2.006, 6.986, -2.006], [-2.006, 8.538, 0.0], [2.006, 2.846, 0.0], [-2.006, 2.846, 0.0], [-4.012, 4.398, 0.0], [-4.012, 10.09, 0.0], [0.0, 4.398, 0.0], [-4.012, 5.692, 2.006], [-2.006, 6.986, 2.006], [-8.024, 5.692, 2.006], [-6.018, 6.986, 2.006], [0.0, 5.692, 2.006], [2.006, 6.986, 2.006], [-2.006, 8.538, 4.012], [2.006, 2.846, 4.012], [-2.006, 2.846, 4.012], [-4.012, 4.398, 4.012], [-4.012, 10.09, 4.012], [0.0, 4.398, 4.012], [-4.012, 5.692, 6.018], [-2.006, 6.986, 6.018], [-8.024, 5.692, 6.018], [-6.018, 6.986, 6.018], [0.0, 5.692, 6.018], [2.006, 6.986, 6.018], [-3.998, 4.396, 8.006], [-4.027, 10.048, 8.003], [-0.007, 4.408, 8.032], [-2.003, 2.85, 8.008], [-1.991, 8.525, 8.049], [-6.047, 8.522, 8.044], [-3.985, 5.739, 9.957], [-4.084, 11.331, 9.993], [0.012, 5.68, 10.049], [-6.055, 6.87, 9.99], [1.985, 6.98, 10.015], [-1.98, 7.015, 10.119], [0.139, 4.223, 11.908], [-2.01, 2.925, 11.901], [-3.98, 4.491, 11.927], [-4.204, 10.034, 11.947], [-2.031, 8.694, 12.044], [-5.989, 8.162, 12.134], [-4.723, 10.551, 14.217], [0.369, 4.517, 14.229], [-3.894, 5.014, 14.241], [-0.515, 6.759, 14.431], [0.652, 1.454, 14.434], [-2.096, 2.728, 14.454], [-4.448, 7.467, 14.485], [-2.046, 9.209, 14.591], [1.278, 6.892, 16.001], [-0.42, 2.815, 15.972], [-3.759, 9.032, 16.053], [-5.959, 7.45, 16.23], [-1.141, 7.936, 16.27], [-3.338, 6.402, 16.312], [1.792, 4.359, 16.265], [-2.947, 3.832, 16.263], [-5.527, 4.898, 16.33], [-0.829, 5.397, 16.368], [-0.038, 0.246, 16.367], [0.77, 5.547, 18.381], [-1.082, 1.425, 18.383], [0.436, 8.117, 18.356], [1.133, 2.967, 18.389], [-3.986, 5.029, 18.415], [-4.708, 10.181, 18.38], [-6.513, 6.076, 18.403], [-4.321, 7.636, 18.426], [-1.806, 6.597, 18.417], [-2.177, 9.187, 18.428], [-1.436, 3.973, 18.424], [-3.719, 9.018, 20.524], [-0.08, 0.216, 20.531], [1.392, 6.936, 20.513], [-1.158, 7.981, 20.524], [-5.906, 7.465, 20.513], [-0.422, 2.8, 20.503], [-2.989, 3.839, 20.53], [-5.552, 4.871, 20.557], [1.754, 4.355, 20.536], [-0.798, 5.383, 20.51], [-3.359, 6.423, 20.562], [-4.71, 10.198, 22.673], [-1.062, 1.407, 22.667], [0.395, 8.129, 22.645], [-2.171, 9.167, 22.688], [1.116, 2.955, 22.677], [-1.43, 3.987, 22.683], [-3.981, 5.022, 22.664], [-6.541, 6.073, 22.674], [0.756, 5.544, 22.67], [-1.783, 6.58, 22.675], [-4.358, 7.622, 22.673], [-3.728, 9.009, 24.822], [-0.091, 0.213, 24.819], [1.383, 6.94, 24.803], [-1.169, 7.982, 24.828], [-5.896, 7.457, 24.858], [-0.449, 2.795, 24.84], [-2.999, 3.824, 24.801], [-5.554, 4.865, 24.833], [1.742, 4.348, 24.837], [-0.803, 5.373, 24.821], [-3.377, 6.424, 24.802]]}}, {"contact_face": "(10-10)", "contact_strains_percent": [5.3, -5.9], "area_angstrom2": 45.7, "formula": "Al12In12P30Ru40", "electron_barrier_eV": 0.94, "hole_barrier_eV": 1.29, "interface_energy_J_per_m2": 0.39, "rough_electron_barriers_at_the_semiconductors_upper_and_lower_faces_from_the_field_in_its_middle_eV": [1.13, 0.76], "k_mesh": [4, 4, 1], "largest_force_eV_per_angstrom": 0.042, "relaxation_settled": true, "thickest_mixed_layer_angstrom": 1.1, "contact_atoms": 40, "contact_atoms_over_3.6_angstrom_from_the_semiconductors": 17, "structure_from_the_learned_potential": {"lattice_angstrom": [[4.012, 5.692, 0.0], [-4.012, 5.692, 0.0], [-0.188, 3.1, 37.724]], "species": ["Ru", "Ru", "Ru", "Ru", "Ru", "Ru", "Ru", "Ru", "P", "P", "Ru", "Ru", "P", "P", "Ru", "Ru", "P", "P", "Al", "Al", "In", "In", "P", "P", "Al", "P", "Al", "P", "In", "In", "P", "P", "Al", "P", "Al", "P", "In", "In", "P", "P", "Al", "P", "Al", "P", "In", "In", "P", "P", "Al", "P", "Al", "P", "P", "P", "In", "In", "Al", "Al", "P", "P", "P", "P", "In", "In", "Ru", "Ru", "Ru", "Ru", "P", "P", "Ru", "Ru", "Ru", "Ru", "Ru", "Ru", "Ru", "Ru", "Ru", "Ru", "Ru", "Ru", "Ru", "Ru", "Ru", "Ru", "Ru", "Ru", "Ru", "Ru", "Ru", "Ru", "Ru", "Ru"], "cartesian_positions_angstrom": [[-1.848, 4.492, -15.062], [2.164, 4.493, -15.062], [-1.866, 7.308, -14.951], [2.149, 7.308, -14.95], [0.112, 3.129, -14.202], [0.111, 8.816, -14.206], [-3.823, 5.779, -14.132], [0.188, 5.784, -14.135], [-0.094, 1.616, -12.495], [-0.095, 7.309, -12.493], [-2.124, 8.295, -12.186], [1.887, 8.294, -12.187], [0.466, 10.124, -12.176], [0.466, 4.434, -12.176], [2.506, 5.53, -11.986], [-1.506, 5.53, -11.987], [-2.25, 7.096, -10.155], [1.761, 7.096, -10.155], [3.829, 5.774, -9.905], [-0.182, 5.774, -9.905], [2.046, 8.531, -8.043], [-1.966, 8.531, -8.043], [0.021, 10.078, -8.012], [0.021, 4.386, -8.012], [-4.012, 5.692, -6.018], [-2.006, 6.986, -6.018], [0.0, 5.692, -6.018], [2.006, 6.986, -6.018], [2.006, 2.846, -4.012], [-2.006, 2.846, -4.012], [0.0, 10.09, -4.012], [0.0, 4.398, -4.012], [-4.012, 5.692, -2.006], [-2.006, 6.986, -2.006], [0.0, 5.692, -2.006], [2.006, 6.986, -2.006], [2.006, 2.846, 0.0], [-2.006, 2.846, 0.0], [0.0, 10.09, 0.0], [0.0, 4.398, 0.0], [-4.012, 5.692, 2.006], [-2.006, 6.986, 2.006], [0.0, 5.692, 2.006], [2.006, 6.986, 2.006], [2.006, 2.846, 4.012], [-2.006, 2.846, 4.012], [0.0, 10.09, 4.012], [0.0, 4.398, 4.012], [-4.012, 5.692, 6.018], [-2.006, 6.986, 6.018], [0.0, 5.692, 6.018], [2.006, 6.986, 6.018], [0.012, 10.058, 7.949], [-0.015, 4.377, 8.024], [-2.004, 8.544, 8.046], [1.998, 8.5, 8.084], [0.016, 11.366, 9.91], [-0.032, 5.666, 10.015], [-2.017, 6.997, 10.052], [2.01, 6.921, 10.094], [0.108, 9.956, 11.772], [-0.335, 4.766, 12.255], [-1.91, 7.82, 12.513], [1.961, 7.62, 12.596], [-2.338, 4.684, 13.429], [2.888, 4.688, 13.717], [0.039, 3.28, 13.971], [-0.004, 6.187, 14.004], [0.119, 0.905, 14.267], [0.042, 8.525, 14.457], [-2.067, 6.183, 15.7], [2.012, 6.226, 15.709], [-2.052, 3.259, 15.73], [1.996, 3.216, 15.769], [-0.015, 4.732, 16.325], [-0.059, 10.429, 16.456], [-0.037, 1.914, 16.544], [-0.031, 7.467, 16.583], [1.941, 4.738, 17.984], [1.973, 7.55, 18.131], [-2.022, 4.732, 17.968], [-2.047, 7.54, 18.132], [-0.038, 0.375, 18.825], [-0.038, 3.352, 18.821], [-0.04, 6.073, 18.865], [-0.04, 9.056, 18.794], [1.975, 6.078, 20.442], [-2.049, 3.345, 20.406], [-2.05, 6.076, 20.444], [1.973, 3.344, 20.406], [-0.034, 1.889, 21.064], [-0.04, 4.691, 21.195], [-0.035, 7.564, 21.066], [-0.041, 10.382, 21.195]]}, "structure_relaxed_in_r2scan": {"lattice_angstrom": [[4.012, 5.692, 0.0], [-4.012, 5.692, 0.0], [-0.11, 3.086, 37.75]], "species": ["Ru", "Ru", "Ru", "Ru", "Ru", "Ru", "Ru", "Ru", "P", "P", "Ru", "Ru", "P", "P", "Ru", "Ru", "P", "P", "Al", "Al", "In", "In", "P", "P", "Al", "P", "Al", "P", "In", "In", "P", "P", "Al", "P", "Al", "P", "In", "In", "P", "P", "Al", "P", "Al", "P", "In", "In", "P", "P", "Al", "P", "Al", "P", "P", "P", "In", "In", "Al", "Al", "P", "P", "P", "P", "In", "In", "Ru", "Ru", "Ru", "Ru", "P", "P", "Ru", "Ru", "Ru", "Ru", "Ru", "Ru", "Ru", "Ru", "Ru", "Ru", "Ru", "Ru", "Ru", "Ru", "Ru", "Ru", "Ru", "Ru", "Ru", "Ru", "Ru", "Ru", "Ru", "Ru"], "cartesian_positions_angstrom": [[-1.972, 4.476, -15.053], [2.044, 4.477, -15.051], [-1.988, 7.282, -14.982], [2.02, 7.281, -14.993], [-0.03, 3.101, -14.244], [-0.028, 8.794, -14.245], [-3.939, 5.747, -14.14], [0.074, 5.746, -14.14], [-0.186, 1.626, -12.512], [-0.187, 7.317, -12.515], [-2.217, 8.337, -12.251], [1.794, 8.336, -12.25], [0.375, 10.139, -12.241], [0.375, 4.448, -12.242], [2.439, 5.555, -11.906], [-1.574, 5.553, -11.91], [-2.292, 7.168, -10.187], [1.717, 7.168, -10.187], [3.853, 5.787, -9.913], [-0.16, 5.784, -9.915], [2.056, 8.525, -8.044], [-1.956, 8.525, -8.043], [0.028, 10.087, -8.007], [0.027, 4.395, -8.007], [-4.012, 5.692, -6.018], [-2.006, 6.986, -6.018], [0.0, 5.692, -6.018], [2.006, 6.986, -6.018], [2.006, 2.846, -4.012], [-2.006, 2.846, -4.012], [0.0, 10.09, -4.012], [0.0, 4.398, -4.012], [-4.012, 5.692, -2.006], [-2.006, 6.986, -2.006], [0.0, 5.692, -2.006], [2.006, 6.986, -2.006], [2.006, 2.846, 0.0], [-2.006, 2.846, 0.0], [0.0, 10.09, 0.0], [0.0, 4.398, 0.0], [-4.012, 5.692, 2.006], [-2.006, 6.986, 2.006], [0.0, 5.692, 2.006], [2.006, 6.986, 2.006], [2.006, 2.846, 4.012], [-2.006, 2.846, 4.012], [0.0, 10.09, 4.012], [0.0, 4.398, 4.012], [-4.012, 5.692, 6.018], [-2.006, 6.986, 6.018], [0.0, 5.692, 6.018], [2.006, 6.986, 6.018], [0.04, 10.057, 7.954], [0.002, 4.372, 8.011], [-1.982, 8.549, 8.037], [2.026, 8.491, 8.083], [0.066, 11.373, 9.906], [0.009, 5.679, 9.988], [-1.968, 7.015, 10.047], [2.053, 6.914, 10.089], [0.179, 10.025, 11.834], [-0.299, 4.794, 12.238], [-1.961, 7.853, 12.492], [1.891, 7.662, 12.561], [-2.264, 4.762, 13.44], [2.945, 4.682, 13.772], [0.002, 3.3, 13.957], [-0.041, 6.216, 14.018], [-0.003, 0.962, 14.374], [-0.078, 8.485, 14.549], [-2.131, 6.174, 15.71], [1.949, 6.16, 15.76], [-2.119, 3.234, 15.713], [1.921, 3.221, 15.819], [-0.084, 4.709, 16.401], [-0.108, 10.395, 16.47], [-0.105, 1.898, 16.574], [-0.089, 7.437, 16.616], [1.909, 4.713, 18.016], [1.925, 7.526, 18.117], [-2.086, 4.715, 17.984], [-2.104, 7.512, 18.125], [-0.09, 0.362, 18.859], [-0.086, 3.334, 18.832], [-0.085, 6.055, 18.882], [-0.088, 9.022, 18.827], [1.913, 6.086, 20.464], [-2.089, 3.318, 20.414], [-2.104, 6.074, 20.464], [1.922, 3.307, 20.417], [-0.087, 1.874, 21.114], [-0.085, 4.686, 21.194], [-0.087, 7.559, 21.118], [-0.095, 10.373, 21.185]]}}, {"contact_face": "(0001)", "contact_strains_percent": [2.5, -4.0], "area_angstrom2": 68.5, "formula": "Al18In18P41Ru85", "electron_barrier_eV": 0.9, "hole_barrier_eV": 1.33, "interface_energy_J_per_m2": 1.29, "k_mesh": [4, 4, 1], "largest_force_eV_per_angstrom": 0.033, "relaxation_settled": true, "thickest_mixed_layer_angstrom": 0.9, "contact_atoms": 85, "contact_atoms_over_3.6_angstrom_from_the_semiconductors": 57, "structure_from_the_learned_potential": {"lattice_angstrom": [[4.012, 5.692, 0.0], [-8.024, 5.692, 0.0], [4.451, -2.226, 41.388]], "species": ["Ru", "Ru", "Ru", "Ru", "Ru", "Ru", "Ru", "Ru", "Ru", "Ru", "Ru", "Ru", "Ru", "Ru", "Ru", "Ru", "Ru", "Ru", "Ru", "In", "Ru", "In", "P", "P", "P", "P", "In", "P", "P", "Al", "Al", "Al", "P", "In", "In", "P", "In", "P", "P", "Al", "P", "Al", "P", "Al", "P", "In", "In", "In", "P", "P", "P", "Al", "P", "Al", "P", "Al", "P", "In", "In", "In", "P", "P", "P", "Al", "P", "Al", "P", "Al", "P", "In", "In", "In", "P", "P", "P", "Al", "P", "Al", "P", "Al", "P", "P", "P", "P", "In", "In", "In", "Al", "Al", "P", "Al", "P", "P", "P", "P", "P", "Ru", "Ru", "Ru", "Ru", "Ru", "Ru", "Ru", "Ru", "Ru", "Ru", "P", "Ru", "Ru", "Ru", "Ru", "Ru", "Ru", "Ru", "Ru", "Ru", "Ru", "Ru", "Ru", "Ru", "Ru", "Ru", "Ru", "Ru", "Ru", "Ru", "Ru", "Ru", "Ru", "Ru", "Ru", "Ru", "Ru", "Ru", "Ru", "Ru", "Ru", "Ru", "Ru", "Ru", "Ru", "Ru", "Ru", "Ru", "Ru", "Ru", "Ru", "Ru", "Ru", "Ru", "Ru", "Ru", "Ru", "Ru", "Ru", "Ru", "Ru", "Ru", "Ru", "Ru", "Ru", "Ru"], "cartesian_positions_angstrom": [[-6.559, 5.415, -16.167], [-5.826, 8.019, -16.086], [-0.343, 1.8, -16.083], [-0.758, 9.024, -16.112], [-1.443, 6.497, -16.078], [-3.243, 8.479, -16.095], [-2.184, 3.866, -16.073], [1.112, 6.977, -16.062], [2.913, 4.891, -16.043], [0.4, 4.354, -16.026], [-4.005, 5.926, -16.043], [-3.565, 10.01, -14.006], [-3.383, 2.829, -13.978], [-2.554, 5.351, -13.979], [-0.797, 3.345, -13.96], [-5.162, 4.761, -13.982], [2.592, 6.375, -13.908], [0.021, 5.887, -13.949], [-4.302, 7.431, -13.922], [-6.899, 6.954, -13.644], [1.808, 3.889, -13.504], [-1.815, 7.836, -12.898], [-3.766, 4.512, -12.19], [0.042, 4.495, -12.104], [-4.632, 10.598, -12.096], [-5.024, 8.264, -11.88], [-1.98, 2.388, -11.781], [-1.967, 7.063, -10.242], [-5.985, 7.003, -10.213], [-3.93, 5.701, -10.084], [-0.091, 5.645, -9.983], [-4.062, 11.426, -9.942], [1.927, 6.908, -9.671], [-1.968, 8.465, -8.119], [-5.996, 8.498, -8.093], [-4.056, 4.456, -8.049], [-2.058, 2.962, -7.882], [-3.961, 10.042, -8.027], [0.009, 4.361, -7.999], [-4.012, 5.692, -6.018], [-2.006, 6.986, -6.018], [-8.024, 5.692, -6.018], [-6.018, 6.986, -6.018], [0.0, 5.692, -6.018], [2.006, 6.986, -6.018], [-2.006, 8.538, -4.012], [2.006, 2.846, -4.012], [-2.006, 2.846, -4.012], [-4.012, 4.398, -4.012], [-4.012, 10.09, -4.012], [0.0, 4.398, -4.012], [-4.012, 5.692, -2.006], [-2.006, 6.986, -2.006], [-8.024, 5.692, -2.006], [-6.018, 6.986, -2.006], [0.0, 5.692, -2.006], [2.006, 6.986, -2.006], [-2.006, 8.538, 0.0], [2.006, 2.846, 0.0], [-2.006, 2.846, 0.0], [-4.012, 4.398, 0.0], [-4.012, 10.09, 0.0], [0.0, 4.398, 0.0], [-4.012, 5.692, 2.006], [-2.006, 6.986, 2.006], [-8.024, 5.692, 2.006], [-6.018, 6.986, 2.006], [0.0, 5.692, 2.006], [2.006, 6.986, 2.006], [-2.006, 8.538, 4.012], [2.006, 2.846, 4.012], [-2.006, 2.846, 4.012], [-4.012, 4.398, 4.012], [-4.012, 10.09, 4.012], [0.0, 4.398, 4.012], [-4.012, 5.692, 6.018], [-2.006, 6.986, 6.018], [-8.024, 5.692, 6.018], [-6.018, 6.986, 6.018], [0.0, 5.692, 6.018], [2.006, 6.986, 6.018], [-3.894, 4.277, 7.802], [-3.951, 9.948, 7.886], [-0.09, 4.441, 8.055], [-6.112, 8.558, 8.077], [-1.896, 8.447, 8.135], [-1.949, 2.649, 8.194], [-3.415, 5.589, 9.694], [-3.874, 10.997, 9.973], [2.12, 6.558, 10.218], [0.08, 5.158, 10.356], [-1.787, 7.138, 10.464], [-5.56, 5.871, 10.547], [0.952, 2.465, 10.566], [-3.196, 3.488, 10.783], [-4.314, 9.062, 11.252], [-0.332, 1.203, 12.02], [-5.739, 7.324, 12.288], [-0.62, 8.292, 12.32], [-3.998, 5.173, 12.295], [-2.609, 10.427, 12.35], [0.458, 3.707, 12.438], [-1.354, 5.734, 12.442], [1.18, 6.346, 12.458], [-3.09, 7.645, 12.466], [-2.056, 3.217, 12.644], [2.736, 4.502, 12.847], [-5.055, 4.177, 14.491], [-6.875, 6.285, 14.498], [0.069, 5.24, 14.58], [0.78, 7.817, 14.599], [-2.501, 4.748, 14.6], [-4.305, 6.749, 14.572], [-3.576, 9.334, 14.566], [1.885, 3.157, 14.63], [-1.74, 7.283, 14.622], [-0.585, 2.604, 14.648], [2.609, 5.856, 14.673], [-3.945, 5.252, 16.715], [-0.652, 8.382, 16.732], [-1.373, 5.772, 16.744], [-5.744, 7.306, 16.718], [-2.471, 10.43, 16.684], [-3.202, 7.837, 16.725], [0.451, 3.716, 16.748], [-0.254, 1.118, 16.767], [-5.016, 9.922, 16.726], [-2.095, 3.192, 16.725], [1.166, 6.303, 16.768], [-5.041, 4.204, 18.872], [-1.752, 7.307, 18.877], [-2.485, 4.714, 18.878], [-6.842, 6.252, 18.879], [-3.568, 9.372, 18.868], [-4.301, 6.784, 18.875], [-0.657, 2.651, 18.885], [2.627, 5.745, 18.889], [1.904, 3.154, 18.875], [0.8, 7.83, 18.875], [0.069, 5.232, 18.893], [-3.93, 5.26, 21.02], [-0.647, 8.367, 21.024], [-1.378, 5.782, 21.018], [-5.748, 7.329, 21.025], [-2.468, 10.425, 21.036], [-3.198, 7.847, 21.029], [0.456, 3.707, 21.028], [-0.276, 1.115, 21.012], [-5.013, 9.905, 21.017], [-2.104, 3.192, 21.024], [1.177, 6.298, 21.021], [-5.024, 4.191, 23.173], [-1.751, 7.305, 23.187], [-2.48, 4.734, 23.171], [-6.86, 6.269, 23.164], [-3.574, 9.366, 23.197], [-4.302, 6.784, 23.179], [-0.646, 2.638, 23.151], [2.625, 5.739, 23.154], [1.9, 3.173, 23.176], [0.792, 7.813, 23.168], [0.067, 5.233, 23.172]]}, "structure_relaxed_in_r2scan": {"lattice_angstrom": [[4.012, 5.692, 0.0], [-8.024, 5.692, 0.0], [4.365, -2.295, 41.387]], "species": ["Ru", "Ru", "Ru", "Ru", "Ru", "Ru", "Ru", "Ru", "Ru", "Ru", "Ru", "Ru", "Ru", "Ru", "Ru", "Ru", "Ru", "Ru", "Ru", "In", "Ru", "In", "P", "P", "P", "P", "In", "P", "P", "Al", "Al", "Al", "P", "In", "In", "P", "In", "P", "P", "Al", "P", "Al", "P", "Al", "P", "In", "In", "In", "P", "P", "P", "Al", "P", "Al", "P", "Al", "P", "In", "In", "In", "P", "P", "P", "Al", "P", "Al", "P", "Al", "P", "In", "In", "In", "P", "P", "P", "Al", "P", "Al", "P", "Al", "P", "P", "P", "P", "In", "In", "In", "Al", "Al", "P", "Al", "P", "P", "P", "P", "P", "Ru", "Ru", "Ru", "Ru", "Ru", "Ru", "Ru", "Ru", "Ru", "Ru", "P", "Ru", "Ru", "Ru", "Ru", "Ru", "Ru", "Ru", "Ru", "Ru", "Ru", "Ru", "Ru", "Ru", "Ru", "Ru", "Ru", "Ru", "Ru", "Ru", "Ru", "Ru", "Ru", "Ru", "Ru", "Ru", "Ru", "Ru", "Ru", "Ru", "Ru", "Ru", "Ru", "Ru", "Ru", "Ru", "Ru", "Ru", "Ru", "Ru", "Ru", "Ru", "Ru", "Ru", "Ru", "Ru", "Ru", "Ru", "Ru", "Ru", "Ru", "Ru", "Ru", "Ru", "Ru", "Ru"], "cartesian_positions_angstrom": [[-6.53, 5.469, -16.168], [-5.808, 8.088, -16.097], [-0.298, 1.84, -16.108], [-0.724, 9.074, -16.134], [-1.403, 6.537, -16.1], [-3.21, 8.535, -16.113], [-2.147, 3.928, -16.082], [1.152, 7.008, -16.077], [2.962, 4.931, -16.065], [0.434, 4.418, -16.04], [-3.969, 5.968, -16.054], [-3.545, 10.054, -14.002], [-3.358, 2.891, -14.006], [-2.538, 5.394, -13.996], [-0.775, 3.386, -13.966], [-5.127, 4.799, -14.014], [2.62, 6.418, -13.954], [0.054, 5.926, -13.95], [-4.287, 7.5, -13.946], [-6.861, 7.001, -13.642], [1.836, 3.935, -13.5], [-1.798, 7.846, -12.86], [-3.739, 4.507, -12.197], [0.068, 4.536, -12.113], [-4.658, 10.713, -12.134], [-4.95, 8.334, -11.882], [-1.974, 2.323, -11.808], [-1.99, 7.065, -10.23], [-6.02, 6.979, -10.24], [-3.956, 5.711, -10.075], [-0.104, 5.656, -9.963], [-4.074, 11.396, -9.918], [1.92, 6.896, -9.664], [-1.986, 8.468, -8.114], [-6.012, 8.459, -8.119], [-4.069, 4.449, -8.045], [-2.063, 2.962, -7.888], [-3.994, 10.021, -8.003], [0.01, 4.352, -7.989], [-4.012, 5.692, -6.018], [-2.006, 6.986, -6.018], [-8.024, 5.692, -6.018], [-6.018, 6.986, -6.018], [0.0, 5.692, -6.018], [2.006, 6.986, -6.018], [-2.006, 8.538, -4.012], [2.006, 2.846, -4.012], [-2.006, 2.846, -4.012], [-4.012, 4.398, -4.012], [-4.012, 10.09, -4.012], [0.0, 4.398, -4.012], [-4.012, 5.692, -2.006], [-2.006, 6.986, -2.006], [-8.024, 5.692, -2.006], [-6.018, 6.986, -2.006], [0.0, 5.692, -2.006], [2.006, 6.986, -2.006], [-2.006, 8.538, 0.0], [2.006, 2.846, 0.0], [-2.006, 2.846, 0.0], [-4.012, 4.398, 0.0], [-4.012, 10.09, 0.0], [0.0, 4.398, 0.0], [-4.012, 5.692, 2.006], [-2.006, 6.986, 2.006], [-8.024, 5.692, 2.006], [-6.018, 6.986, 2.006], [0.0, 5.692, 2.006], [2.006, 6.986, 2.006], [-2.006, 8.538, 4.012], [2.006, 2.846, 4.012], [-2.006, 2.846, 4.012], [-4.012, 4.398, 4.012], [-4.012, 10.09, 4.012], [0.0, 4.398, 4.012], [-4.012, 5.692, 6.018], [-2.006, 6.986, 6.018], [-8.024, 5.692, 6.018], [-6.018, 6.986, 6.018], [0.0, 5.692, 6.018], [2.006, 6.986, 6.018], [-3.812, 4.374, 7.897], [-3.921, 9.973, 7.91], [-0.049, 4.386, 7.994], [-6.055, 8.549, 8.061], [-1.834, 8.524, 8.078], [-1.94, 2.636, 8.19], [-3.255, 5.616, 9.861], [-3.839, 11.039, 9.994], [2.145, 6.575, 10.203], [0.23, 5.067, 10.249], [-1.83, 7.446, 10.503], [-5.494, 5.888, 10.614], [0.988, 2.391, 10.61], [-3.235, 3.473, 10.848], [-4.343, 9.149, 11.327], [-0.386, 1.193, 12.075], [-5.786, 7.291, 12.383], [-0.65, 8.277, 12.43], [-4.039, 5.164, 12.381], [-2.606, 10.465, 12.393], [0.416, 3.698, 12.437], [-1.416, 5.678, 11.956], [1.1, 6.352, 12.463], [-3.146, 7.661, 12.471], [-2.101, 3.186, 12.691], [2.615, 4.513, 12.854], [-5.104, 4.182, 14.547], [-6.924, 6.258, 14.548], [-0.015, 5.248, 14.565], [0.747, 7.787, 14.626], [-2.524, 4.746, 14.634], [-4.344, 6.747, 14.606], [-3.63, 9.344, 14.572], [1.85, 3.151, 14.642], [-1.795, 7.268, 14.654], [-0.629, 2.611, 14.679], [2.572, 5.832, 14.695], [-3.99, 5.238, 16.716], [-0.693, 8.356, 16.738], [-1.419, 5.759, 16.725], [-5.787, 7.292, 16.733], [-2.528, 10.414, 16.717], [-3.248, 7.829, 16.734], [0.401, 3.717, 16.757], [-0.305, 1.109, 16.778], [-5.06, 9.894, 16.736], [-2.15, 3.184, 16.749], [1.11, 6.281, 16.779], [-5.08, 4.186, 18.878], [-1.796, 7.297, 18.89], [-2.529, 4.707, 18.899], [-6.884, 6.24, 18.883], [-3.615, 9.35, 18.863], [-4.342, 6.775, 18.862], [-0.703, 2.646, 18.873], [2.582, 5.735, 18.898], [1.853, 3.138, 18.876], [0.752, 7.818, 18.862], [0.02, 5.221, 18.894], [-3.978, 5.245, 21.035], [-0.696, 8.358, 21.033], [-1.422, 5.764, 21.024], [-5.797, 7.315, 21.024], [-2.519, 10.408, 21.049], [-3.252, 7.834, 21.05], [0.406, 3.692, 21.039], [-0.324, 1.094, 21.008], [-5.064, 9.889, 21.013], [-2.154, 3.17, 21.044], [1.135, 6.277, 21.029], [-5.077, 4.186, 23.177], [-1.798, 7.291, 23.197], [-2.519, 4.71, 23.162], [-6.895, 6.244, 23.182], [-3.617, 9.349, 23.192], [-4.35, 6.78, 23.185], [-0.695, 2.632, 23.154], [2.578, 5.728, 23.179], [1.843, 3.149, 23.192], [0.752, 7.796, 23.159], [0.026, 5.222, 23.161]]}}], "notes_on_the_results": {"notes": ["in cells 3 and 4 the two interfaces together are rich in the semiconductor's anions, as the search could choose among a face's endings and add atoms; a real contact with fewer to draw on could have another barrier", "the search could add or remove atoms at the chemical potentials given, as if from a reservoir, and the interface energy includes what that gained; had the two crystals been their only source, with pure elements left over or the alloy's proportions shifted, the same cells would give 1.20 J/m², or less if those elements reacted in turn"]}, "run_times": ["structure search with the learned potential PET-MAD, 5 runs (94 to 235 atoms): 432 to 1,002 s each on 16 vCPUs (AMD EPYC, Intel Xeon).", "r²SCAN relaxation in our DFT code (235 atoms): 326 s on 60 vCPUs (AMD EPYC).", "r²SCAN single point in our DFT code (235 atoms): 764 s on 60 vCPUs (Intel Xeon).", "r²SCAN relaxation in our DFT code, 3 runs (94 to 162 atoms): 99 to 368 s each on 16 vCPUs (AMD EPYC, Intel Xeon).", "r²SCAN single point in our DFT code, 3 runs (94 to 162 atoms): 90 to 338 s each on 16 vCPUs (AMD EPYC)."]}